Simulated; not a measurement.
{"formula": "In2GaNpCl6", "space_group": "R3", "property": "magnetic ground state among collinear orders", "method": {"name": "r²SCAN+rVV10", "program": "dft", "known_error": "On compounds of Ce, Yb and the actinides in our tests, it told rightly whether a magnet has a net moment or is an antiferromagnet in 29 of 41, and gave moments to 30 of 43 that have no magnetic order."}, "notes": ["The moments are spins alone, and a site's is that within a sphere whose radius is about 0.4 of its atom's shortest bond.", "The values with spin–orbit coupling rest on a further run, with no atom moved and the spins started along c. All the others leave it out. A small change in an actinide's spin doesn't show that the coupling matters little.", "A partly filled 5f shell has several states in r²SCAN, and a calculation can end in one that is up to 0.1 eV per atom above the lowest, with another gap and another ranking of the magnetic orders.", "The moments on neptunium are the spins alone, without the orbital moment, which opposes the spin and is usually as large or larger. The real moments on neptunium, and their order, may be quite different, or they may vanish.", "r²SCAN puts the filled 5f levels of neptunium too high and the empty ones too low, so the real gap may be much wider than r²SCAN's, as it was by 1.5 to 2 eV in our tests of three dioxides."], "caution": "Some of these results are doubtful; see the notes after them.", "values": {"magnetic_order": "ferromagnetic", "kind_of_order_is_decided_in_this_method": false, "net_moment_μB_per_formula_unit": 4.0, "magnetisation_T": 0.16, "site_moments_μB": {"Np": 3.67}, "with_spin_orbit": {"sizes_of_spin_moments_μB": {"Np": 3.53}, "net_spin_moment_μB_per_formula_unit": 3.88}, "without_it_on_the_same_k_points": {"sizes_of_spin_moments_μB": {"Np": 3.67}, "net_spin_moment_μB_per_formula_unit": 4.0}, "list_of_orders": [{"order": "parallel spins", "energy_meV_per_magnetic_atom": 0}, {"order": "spins opposed in 1/3 of the Np–Np pairs at 7.12 Å", "energy_meV_per_magnetic_atom": 0.1}, {"order": "spins opposed in 2/3 of the Np–Np pairs at 7.12 Å", "energy_meV_per_magnetic_atom": 0.2}, {"order": "spins opposed in all of the Np–Np pairs at 7.12 Å", "energy_meV_per_magnetic_atom": 0.7}]}, "structure": {"cell": {"a": 7.898, "c": 16.393}, "sites": [["In", "3a", 0, 0, 0], ["In", "3a", 0, 0, 0.4813], ["Ga", "3a", 0, 0, 0.2524], ["Np", "3a", 0, 0, 0.7299], ["Cl", "9b", -0.0142, 0.405, 0.4674], ["Cl", "9b", 0.0853, 0.6818, 0.2827]], "relaxed_in": "r²SCAN+rVV10", "starting_structure": "a calculated one from the Alexandria database"}, "ground_state": {"method": "r²SCAN+rVV10", "program": "dft", "energy_above_hull_meV_per_atom": 124}, "notes_on_the_results": {"notes": ["By their coarse meshes of k-points, the list's energies can be several meV off.", "The crystal's relaxation moved far from the starting structure.", "The magnetic order is undecided, since the lowest states are too close to rank with confidence. One of them has opposed spins and no net moment, and the values are for another. The spins lie 7.1 Å or more apart and hardly couple, so they would be paramagnetic at all but the lowest temperatures.", "This is the lowest state found from eight collinear starts. The list's distances and energies, per Np, are from rougher runs with fewer k-points, on the structure relaxed from parallel spins. With the full k-points, and relaxed only where that promised a gain, the best other state lies 0.2 meV per Np higher."]}}